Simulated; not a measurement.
{"formula": "SrYCuS3", "space_group": "P2_1/m", "property": "lattice thermal conductivity", "of": {"temperature_K": 300}, "method": {"name": "the phonons' Boltzmann equation with three-phonon, four-phonon and isotope scattering, and wave-like tunnelling between branches, on forces from r²SCAN", "program": "The DFT code, phono3py 4.13 and FourPhonon 1.3, with our own scripts for the force constants", "known_error": "In our test of r²SCAN near 300 K on 44 crystals that are bonded in three dimensions, it lay typically 13% above single crystals' measured values and 50% above polycrystals', and one in ten was off by a factor of 2."}, "notes": ["The crystal is taken as perfectly ordered, and any mixing of its elements on one kind of site, as in a solid solution, would usually lower the conductivity, and greatly if their masses differ widely.", "The conductivity is a mean over directions, for the perfect lattice as it is at 0 K, whether or not that survives to this temperature.", "The force constants were fitted to the forces in 118 randomly displaced supercells, with Born charges found by perturbation theory with r²SCAN.", "The strongest bonds set the cubic forces' share, which says little of a loosely held atom.", "The carriers' medians are weighted by the heat that each mode carries, and that of the free path needn't be the product of the other two. These medians follow whichever modes still carry the heat, so more scattering can raise them.", "Branches are counted from the lowest at each wavevector.", "The phonons' mesh has 735 wavevectors, and a listed mode's share of the heat is that of all its equivalent wavevectors together. The modes nearest Γ also stand for the longer waves that the mesh misses, so their shares, and those of the lowest frequencies, depend on the mesh.", "Tunnelling between branches is in the conductivity, and is left out of the shares of the heat and of the medians.", "An element's sites are numbered in the order in which the structure lists them.", "Wavevectors q are in the reciprocal axes of the conventional cell.", "The remaining notes are on the crystal's structure and ground state.", "r²SCAN puts Cu's and Ag's filled d levels too high, so such a compound's gap is typically 0.6 to 1.1 eV too narrow, and can close."], "caution": "The crystal's structure or ground state is in some doubt; see the notes after the results.", "structure": {"cell": {"a": 8.273, "b": 3.923, "c": 8.63, "beta": 103.63}, "sites": [["Sr", "2e", 0.187, 0.25, 0.2363], ["Y", "2e", 0.6718, 0.25, 0.1689], ["Cu", "2e", 0.0833, 0.25, 0.587], ["S", "2e", 0.1065, 0.25, 0.8618], ["S", "2e", 0.5624, 0.25, 0.8371], ["S", "2e", 0.7879, 0.25, 0.4881]], "relaxed_in": "r²SCAN", "starting_structure": "a calculated one from the Open Quantum Materials Database"}, "values": {"conductivity_W_per_m_K": 2.3, "conductivity_by_axis_W_per_m_K": {"a": 1.9, "b": 3.2, "c": 1.9}, "isotopically_pure_conductivity_W_per_m_K": 2.3, "conductivity_in_100_nm_grains_W_per_m_K": 1.7, "conductivity_by_axis_within_one_100_nm_grain_W_per_m_K": {"a": 1.3, "b": 2.5, "c": 1.3}, "frequency_below_which_heat_is_carried_in_100_nm_grains_cm-1": {"50%": 56, "90%": 152}, "percent_of_heat_by_the_lowest_three_branches_in_100_nm_grains": 67, "lattice_thermal_diffusivity_mm2_per_s": 1.4, "isochoric_heat_capacity_MJ_per_m3_K": 1.7, "heat_carriers": {"median_free_path_nm": 27, "median_speed_km_per_s": 2.5, "median_lifetime_ps": 10, "percent_of_heat_capacity_that_carries_half_the_heat": 0.78}, "frequency_below_which_heat_is_carried_cm-1": {"50%": 46, "90%": 136}, "percent_of_heat_by_frequency_cm-1": {"0 to 20": 8, "20 to 40": 31, "40 to 60": 27, "60 to 80": 14, "80 to 100": 6, "100 to 120": 2, "120 to 140": 3, "140 to 160": 3, "160 to 180": 2, "over 180": 5}, "percent_of_heat_by_branch": {"1": 28, "2": 22, "3": 25, "4": 2, "5": 3, "6": 2, "7 to 36": 17}, "modes_that_carry_the_most_heat": [{"branch": 3, "at": "q = (1/7, 0, 0)", "equivalent_wavevectors": 2, "frequency_cm-1": 27, "speed_km_per_s": 4.3, "lifetime_ps": 47, "percent_of_heat": 3.3}, {"branch": 3, "at": "q = (1/7, 0, −1/7)", "equivalent_wavevectors": 2, "frequency_cm-1": 35, "speed_km_per_s": 4.7, "lifetime_ps": 41, "percent_of_heat": 3.2}, {"branch": 3, "at": "q = (0, 1/15, 1/7)", "equivalent_wavevectors": 4, "frequency_cm-1": 40, "speed_km_per_s": 4.9, "lifetime_ps": 17, "percent_of_heat": 2.5}, {"branch": 2, "at": "q = (1/7, 1/15, 0)", "equivalent_wavevectors": 4, "frequency_cm-1": 24, "speed_km_per_s": 2.9, "lifetime_ps": 48, "percent_of_heat": 2.5}, {"branch": 3, "at": "q = (0, 1/15, 0)", "equivalent_wavevectors": 2, "frequency_cm-1": 32, "speed_km_per_s": 5.5, "lifetime_ps": 23, "percent_of_heat": 2.4}, {"branch": 1, "at": "q = (1/7, 0, 0)", "equivalent_wavevectors": 2, "frequency_cm-1": 17, "speed_km_per_s": 2.8, "lifetime_ps": 73, "percent_of_heat": 2.0}, {"branch": 1, "at": "q = (0, 1/15, 0)", "equivalent_wavevectors": 2, "frequency_cm-1": 15, "speed_km_per_s": 2.7, "lifetime_ps": 64, "percent_of_heat": 1.7}, {"branch": 2, "at": "q = (0, 0, 1/7)", "equivalent_wavevectors": 2, "frequency_cm-1": 15, "speed_km_per_s": 2.7, "lifetime_ps": 63, "percent_of_heat": 1.6}], "heat_capacity_weighted_anharmonic_linewidth_percent_of_frequency": 3.7, "cubic_forces_at_classical_thermal_displacements_percent_of_harmonic": 20, "four_phonon_percent_of_heat_carrying_phonons_scattering": 10, "tunnelling_percent_of_conductivity": 8}, "ground_state": {"method": "r²SCAN", "program": "dft", "energy_above_hull_meV_per_atom": 22, "magnetic_order": "none"}, "notes_on_the_results": {"notes": ["The conductivity would be 13% higher without four-phonon scattering, and 1% lower in the relaxation-time approximation.", "Our own correction for the longest sound waves, which phono3py's mesh samples poorly, gives 13% of the conductivity.", "The grains' walls are taken to scatter every phonon. The conductivity in grains includes 0.19 W/(m K) of tunnelling, which was calculated again with the walls' scattering added to the modes' widths. The values by axis within one grain include tunnelling.", "Tunnelling isn't calculated again for the mean values without four-phonon scattering and with one isotope of each element, but is held at 0.18 W/(m K).", "By the fitted force constants, the lowest optical mode at Γ is 63 cm⁻¹, with 47% of its kinetic energy on Sr, 34% on Y and 14% on S; and the lowest mode of the waves that double the cell, at q = (1/2, 0, 1/2), is 38 cm⁻¹, with 41% of its kinetic energy on Cu, 31% on S (18% on S3) and 26% on Y. Under 40 cm⁻¹ the fit can be off by tens of cm⁻¹, and can hide a weak instability. A mode can be low because its atoms are heavy, so these shares needn't show which atom is held most loosely.", "A separate calculation of its harmonic spectrum, by frozen waves, found no imaginary mode at its own wavevectors.", "The remaining notes are on the crystal's structure and ground state.", "The crystal lies 22 meV per atom above another structure of this formula, one built by analogy with a form of SrGdCuS₃, in space group Pnma."]}, "run_times": {"this_property": ["Drawing of randomly displaced supercells: 1 s on 4 vCPUs (AMD EPYC).", "r²SCAN single point, 98 runs: from 8 s (60 atoms, 4 k-points) to 66 s (60 atoms, 18 k-points) on 16 vCPUs (Intel Xeon), summing to 38 min.", "r²SCAN single point, 24 runs (36 atoms, 2×2×2 k-mesh): 28 to 51 s each on 4 vCPUs (Intel Xeon), summing to 18 min.", "r²SCAN DFPT permittivity and Born charges with their ground state (12 atoms, 80 k-points, further k-points of its own for the field's response): 1.8 min on 16 vCPUs (Intel Xeon).", "phono3py and FourPhonon, phonon Boltzmann transport with three-phonon scattering and randomly sampled four-phonon processes, after a fit of force constants to given forces (12 atoms, 735 three-phonon q-points): 6.3 min on 16 vCPUs (Intel Xeon).", "Together these used 14 vCPU-hours."]}}